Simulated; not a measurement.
{"formula": "Y3Mg2Pt3", "space_group": "P6_3/mcm", "property": "plasma frequency and Fermi velocity", "method": {"name": "r²SCAN", "program": "The DFT code and BoltzTraP2 26.3.1", "known_error": "In our tests on 28 metals, its plasma frequencies missed the measured ones by 13% in the median and were mostly too high, most of all in the magnets Fe and FeSn, at 1.7 and 2.6 times the measured."}, "notes": ["BoltzTraP2 interpolated the bands from 360 irreducible k-points. The sums over the Fermi surface are at 300 K, without spin–orbit coupling. The plasma frequency is Drude's, unscreened. All electrons are taken to have one mean free path λ, which isn't calculated. Correlations that make electrons heavier are left out."], "values": {"plasma_frequency_eV": 2.76, "rms_fermi_velocity_1e5_m_per_s": 3.02, "resistivity_times_mean_free_path_1e-16_ohm_m2": 22.6, "lowest_plasma_frequency_eV": 2.48, "highest_plasma_frequency_eV": 2.89, "resistivity_times_mean_free_path_along_best_axis_1e-16_ohm_m2": 21.5, "resistivity_times_mean_free_path_along_worst_axis_1e-16_ohm_m2": 25.1}, "structure": {"cell": {"a": 8.347, "c": 5.759}, "sites": [["Y", "6g", 0.274, 0, 0.25], ["Mg", "4d", "1/3", "2/3", 0], ["Pt", "6g", 0.6132, 0, 0.25]], "relaxed_in": "r²SCAN", "starting_structure": "a calculated one from the Alexandria database"}, "ground_state": {"method": "r²SCAN", "program": "dft", "energy_above_hull_meV_per_atom": 39, "magnetic_order": "none"}, "notes_on_the_results": {"notes": ["The plasma frequency is 2.89 eV in the ab plane and 2.48 along c, with a root mean square of 2.76. On their own k-mesh, these sums have 0.69 states per eV and atom at the Fermi level.", "The resistivity times λ is 21.5 × 10⁻¹⁶ Ω m² in the ab plane and 25.1 along c, with a harmonic mean of 22.6."]}, "run_times": {"this_property": ["r²SCAN single point with band energies, 7 runs (16 atoms, 175 k-points): from 8 s (bands at 70 k-points) to 31 s (bands at 320 k-points) on 16 vCPUs, summing to 2.2 min.", "BoltzTraP2, band interpolation and Boltzmann transport, 4 runs (16 atoms, 10 bands): from 4 s (35 irreducible k-points) to 5 s (144 irreducible k-points) on 4 vCPUs (AMD EPYC), summing to 17 s.", "Together these used 37 vCPU-minutes."]}}